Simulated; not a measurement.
{"material": "amorphous CaMgO₂ on monolayer MoS₂", "family": "amorphous insulators on monolayer channels", "design": {"channel": "MoS2", "host": "Ca", "guest": "Mg", "share": 0.5, "nitrogen": 0}, "what": "one periodic stack of amorphous CaMgO₂ and monolayer MoS₂, with two interfaces", "formula": "Ca33Mg33Mo12H8O70S24", "method": "A stack is periodic, with one perfect trigonal prismatic sheet of 12 formula units between the two faces of a film of the insulator. The film was melted and quenched alone by the learned potential PET-MAD, with every mass set to 25 u, and four hydrogens on each face, which extra anions balance (two H₂O in an oxide). Restraints kept it within 21 Å, the anions apart, and each hydrogen on an anion near its face. That potential, with D3's dispersion, laid the sheet on the film and set the stack's height. Then r²SCAN+rVV10 relaxed its atoms for up to about eight steps at Γ, and r²SCAN at one other k-point lined up the sheet and the film's middle by the potentials at their atoms. The insulator's edges are medians over 6 cells of the glass alone, which PET-MAD quenched and r²SCAN relaxed. They are from PBE0 with 1/ε∞ of exact exchange, in one snapshot of PET-MAD's zero-point and 300 K vibrations. The sheet is cut from the 2H crystal, as r²SCAN+rVV10 relaxes that. Its edges are the free sheet's in HSE06, each moved as spin–orbit coupling moves r²SCAN's. The code is our DFT code, but for the crystal, the spin–orbit shifts and the glass's ε∞, which are VASP's.", "check_against_measurements": {"summary": "This method failed its check, against 20 barriers for holes by photoemission on MoS₂ and WS₂ of one or more layers. A change of insulator was 1.31 eV off (root mean square), where 0.5 was allowed and predicting no change gives 1.28. The values were 1.0 eV off, and the worst, one each of TiO₂ and ZnO, 2.5 eV. Three changes of channel on silica were 0.95 eV off, against 0.57. Six conduction edges by internal photoemission were from 0.4 eV too low to 1.4 eV too high. These figures are from before hydrogen was tethered to the anions in the melt. The channel's gap, which the barrier for electrons subtracts, is unchecked, as are the density, the permittivity and the bonds.", "properties": {}}, "caveats": ["The barriers rest on the dipoles of the film's faces, which the potential and the assumed amount of hydrogen set, and the standard errors leave that out. The potential feels no long-range field, and nothing keeps a film unpolarised. So a stack's barriers are for the film's middle, between faces whose own can differ by 2 eV. An insulator that is grown on a sheet may meet it quite differently, and its screening of the sheet's gap isn't included.", "A stack has a gap if r²SCAN gives it over 0.3 eV at its one k-point. The others are averaged in, and the mean is unsound if they are the majority.", "By our own rule, a cell is partly crystallised if its cations' strongest Bragg peak is over half a perfect crystal's. Glassy ones have 0.15 to 0.4 of it, and some lie between.", "The hybrid's gaps of these glasses can miss those of real films by about 2 eV either way. Silica's is 9.9 eV against a measured 8.9 (Afanas'ev and Stesmans, 2000).", "The quick quench leaves defects in some films, such as molecules of water, or silicon with under four anions."], "this_stack": {"electron_barrier_ev": 3.465, "hole_barrier_ev": -0.281, "r2scan_gap_at_one_k_point_ev": 0.323}, "mean_of_all_stacks": {"electron_barrier_ev": 3.368, "hole_barrier_ev": -0.182, "percent_with_a_gap": 50.0}, "partly_crystallised": false, "strongest_bragg_peak_of_the_cations": 0.295, "closest_pair_across_without_hydrogen": {"atoms": "S–Mg", "angstrom": 2.66}, "hydrogens_on_no_anion": 0, "oxygens_with_two_or_more_hydrogens": 0, "quench_ps": 15.6, "structure_from_learned_potential": {"lattice_angstrom": [[11.0, 0.0, 0.0], [-5.5, 9.526, 0.0], [0.0, 0.0, 25.174]], "sites_fractional": [["Mo", 0.1854, 0.6338, 0.056], ["S", 0.8523, 0.3012, 0.9935], ["S", 0.8522, 0.2983, 0.1164], ["Mo", 0.352, 0.9682, 0.0544], ["S", 0.0188, 0.6345, 0.9949], ["S", 0.02, 0.6354, 0.1178], ["Mo", 0.1856, 0.1357, 0.0554], ["S", 0.8545, 0.8035, 0.9954], ["S", 0.8518, 0.8025, 0.1174], ["Mo", 0.3512, 0.4679, 0.0553], ["S", 0.0195, 0.1353, 0.9936], ["S", 0.0203, 0.1365, 0.1175], ["Mo", 0.5197, 0.8024, 0.0552], ["S", 0.1851, 0.4683, 0.9936], ["S", 0.1858, 0.4681, 0.1171], ["Mo", 0.5179, 0.302, 0.0551], ["S", 0.1841, 0.968, 0.9936], ["S", 0.1886, 0.9706, 0.1172], ["Mo", 0.6857, 0.6351, 0.0557], ["S", 0.351, 0.302, 0.9933], ["S", 0.3522, 0.3028, 0.1174], ["Mo", 0.8534, 0.9706, 0.0562], ["S", 0.5188, 0.6342, 0.9939], ["S", 0.5191, 0.6354, 0.1162], ["Mo", 0.6857, 0.1339, 0.0552], ["S", 0.3502, 0.799, 0.9935], ["S", 0.3526, 0.8028, 0.117], ["Mo", 0.852, 0.467, 0.056], ["S", 0.519, 0.1352, 0.9932], ["S", 0.5186, 0.1355, 0.1163], ["Mo", 0.0204, 0.8025, 0.0565], ["S", 0.6873, 0.4699, 0.9942], ["S", 0.6838, 0.4678, 0.1172], ["Mo", 0.0197, 0.3014, 0.0551], ["S", 0.6883, 0.9688, 0.9942], ["S", 0.6854, 0.9688, 0.1175], ["O", 0.8855, 0.0832, 0.869], ["O", 0.3824, 0.8998, 0.7226], ["Mg", 0.4162, 0.1039, 0.7093], ["O", 0.3398, 0.1241, 0.2848], ["O", 0.4789, 0.5886, 0.7075], ["Ca", 0.6958, 0.7072, 0.4935], ["O", 0.9112, 0.7405, 0.5298], ["O", 0.504, 0.5397, 0.3289], ["O", 0.6293, 0.854, 0.6534], ["O", 0.8975, 0.6495, 0.3191], ["Ca", 0.0061, 0.8151, 0.4254], ["Ca", 0.7852, 0.3523, 0.6294], ["Ca", 0.751, 0.9404, 0.386], ["Mg", 0.7413, 0.1945, 0.7212], ["Ca", 0.7083, 0.3623, 0.8113], ["Mg", 0.0694, 0.6615, 0.8271], ["O", 0.1887, 0.5292, 0.7361], ["Ca", 0.2825, 0.4887, 0.3051], ["O", 0.5463, 0.5127, 0.4402], ["Mg", 0.5119, 0.9426, 0.654], ["O", 0.4761, 0.7094, 0.4727], ["O", 0.6683, 0.8375, 0.7827], ["Ca", 0.6235, 0.358, 0.4544], ["O", 0.3553, 0.7795, 0.6096], ["O", 0.0291, 0.9649, 0.8011], ["O", 0.3922, 0.971, 0.5089], ["Mg", 0.1203, 0.52, 0.5793], ["Ca", 0.8088, 0.1532, 0.5024], ["Ca", 0.289, 0.1691, 0.5084], ["O", 0.8565, 0.4362, 0.2227], ["Ca", 0.1301, 0.1149, 0.2709], ["Mg", 0.3494, 0.7587, 0.8847], ["Mg", 0.7836, 0.2684, 0.3935], ["O", 0.7259, 0.1483, 0.7967], ["O", 0.8828, 0.4605, 0.4323], ["Mg", 0.2211, 0.4442, 0.8042], ["O", 0.0729, 0.9741, 0.3503], ["O", 0.3875, 0.1993, 0.4306], ["O", 0.6456, 0.3358, 0.3605], ["Mg", 0.144, 0.9286, 0.8592], ["Ca", 0.5253, 0.5553, 0.8445], ["O", 0.5277, 0.5528, 0.5587], ["Mg", 0.987, 0.3715, 0.2447], ["Ca", 0.1452, 0.3162, 0.6962], ["O", 0.0674, 0.0986, 0.5839], ["O", 0.7028, 0.7532, 0.8826], ["Mg", 0.2211, 0.0949, 0.6248], ["O", 0.9799, 0.3429, 0.5417], ["O", 0.0216, 0.8787, 0.2373], ["Ca", 0.8917, 0.7104, 0.6195], ["Ca", 0.0889, 0.9133, 0.7239], ["O", 0.3517, 0.6198, 0.8417], ["O", 0.9434, 0.2017, 0.4169], ["Ca", 0.8198, 0.0328, 0.6169], ["O", 0.6815, 0.5387, 0.7797], ["Mg", 0.9976, 0.4769, 0.7527], ["Mg", 0.0737, 0.1299, 0.8469], ["O", 0.0208, 0.6755, 0.7511], ["Ca", 0.0389, 0.6726, 0.2494], ["O", 0.5871, 0.1443, 0.6725], ["O", 0.748, 0.1171, 0.3387], ["Mg", 0.544, 0.9877, 0.3289], ["O", 0.4024, 0.2031, 0.5853], ["O", 0.2542, 0.8222, 0.2819], ["O", 0.9614, 0.4543, 0.8308], ["O", 0.18, 0.2748, 0.3351], ["Ca", 0.2032, 0.825, 0.5602], ["Mg", 0.9748, 0.2369, 0.3369], ["Mg", 0.2378, 0.9487, 0.3358], ["O", 0.2513, 0.8323, 0.8451], ["Ca", 0.1839, 0.7144, 0.6781], ["O", 0.9599, 0.1869, 0.2566], ["Ca", 0.094, 0.4285, 0.4518], ["O", 0.1575, 0.543, 0.2411], ["O", 0.4785, 0.1939, 0.7803], ["O", 0.7906, 0.7734, 0.4094], ["Mg", 0.7654, 0.0398, 0.2651], ["O", 0.2281, 0.1196, 0.8787], ["Ca", 0.4201, 0.2942, 0.3486], ["Ca", 0.4121, 0.7106, 0.7565], ["O", 0.8157, 0.3935, 0.7229], ["Mg", 0.2987, 0.7488, 0.3452], ["O", 0.2695, 0.1616, 0.6968], ["O", 0.8988, 0.1751, 0.6893], ["O", 0.2674, 0.575, 0.3862], ["O", 0.1368, 0.7354, 0.3883], ["O", 0.0569, 0.2603, 0.7944], ["O", 0.3928, 0.9491, 0.3774], ["Mg", 0.5768, 0.7219, 0.2911], ["O", 0.7804, 0.9342, 0.5266], ["Mg", 0.7047, 0.9238, 0.8574], ["Mg", 0.4529, 0.0654, 0.4378], ["O", 0.8568, 0.7822, 0.7045], ["Ca", 0.1327, 0.1579, 0.4131], ["Mg", 0.8097, 0.5716, 0.7186], ["Ca", 0.6996, 0.5672, 0.3662], ["O", 0.9989, 0.5768, 0.615], ["O", 0.1385, 0.8875, 0.6366], ["Mg", 0.4134, 0.5067, 0.4952], ["O", 0.66, 0.079, 0.5775], ["Ca", 0.3015, 0.7575, 0.4499], ["Ca", 0.4848, 0.3969, 0.727], ["O", 0.5562, 0.368, 0.8761], ["Ca", 0.7038, 0.2857, 0.2848], ["Ca", 0.3797, 0.9926, 0.2274], ["O", 0.4331, 0.6541, 0.2369], ["O", 0.6918, 0.4977, 0.6508], ["Ca", 0.535, 0.8663, 0.5408], ["Ca", 0.8774, 0.0467, 0.7623], ["Mg", 0.9151, 0.8315, 0.3085], ["O", 0.5165, 0.801, 0.3488], ["Ca", 0.8335, 0.7559, 0.8083], ["O", 0.9468, 0.396, 0.3222], ["Mg", 0.5633, 0.4121, 0.5894], ["O", 0.7688, 0.8751, 0.2928], ["O", 0.5368, 0.9272, 0.8837], ["O", 0.5925, 0.0532, 0.2536], ["Ca", 0.9099, 0.5272, 0.5189], ["Mg", 0.1225, 0.289, 0.5606], ["Ca", 0.435, 0.618, 0.6254], ["O", 0.6794, 0.3588, 0.5454], ["O", 0.211, 0.4307, 0.6164], ["Mg", 0.472, 0.6303, 0.398], ["Mg", 0.6676, 0.7526, 0.7091], ["Ca", 0.4814, 0.005, 0.8049], ["O", 0.9743, 0.7376, 0.8726], ["Mg", 0.9042, 0.2537, 0.8386], ["Mg", 0.9762, 0.5583, 0.3648], ["Mg", 0.3811, 0.2411, 0.8349], ["O", 0.1519, 0.6275, 0.512], ["O", 0.6511, 0.1617, 0.4517], ["O", 0.0989, 0.0005, 0.4753], ["O", 0.2278, 0.3389, 0.4924], ["Mg", 0.9648, 0.947, 0.5298], ["Mg", 0.5377, 0.1479, 0.5555], ["O", 0.3557, 0.381, 0.799], ["H", 0.2521, 0.5985, 0.2266], ["H", 0.4542, 0.6304, 0.203], ["H", 0.9636, 0.87, 0.2074], ["H", 0.8278, 0.4295, 0.1864], ["H", 0.5531, 0.348, 0.9132], ["H", 0.9418, 0.6931, 0.9064], ["H", 0.7478, 0.7587, 0.9158], ["H", 0.5589, 0.9909, 0.9129]]}, "structure_after_r2scan": {"lattice_angstrom": [[11.0, 0.0, 0.0], [-5.5, 9.526, 0.0], [0.0, 0.0, 25.174]], "sites_fractional": [["Mo", 0.1942, 0.5936, 0.0528], ["S", 0.8618, 0.2614, 0.9903], ["S", 0.8627, 0.261, 0.1148], ["Mo", 0.3613, 0.9285, 0.052], ["S", 0.0284, 0.5948, 0.9907], ["S", 0.0303, 0.5959, 0.1148], ["Mo", 0.1948, 0.0953, 0.0528], ["S", 0.8629, 0.7631, 0.9924], ["S", 0.8617, 0.7615, 0.1151], ["Mo", 0.3612, 0.4274, 0.0525], ["S", 0.0283, 0.0945, 0.9902], ["S", 0.0295, 0.0963, 0.1154], ["Mo", 0.5294, 0.7624, 0.0527], ["S", 0.1946, 0.4273, 0.99], ["S", 0.195, 0.4274, 0.1145], ["Mo", 0.527, 0.262, 0.0524], ["S", 0.1941, 0.9289, 0.9903], ["S", 0.197, 0.9293, 0.115], ["Mo", 0.6945, 0.5955, 0.0528], ["S", 0.3594, 0.2604, 0.9901], ["S", 0.3612, 0.2616, 0.115], ["Mo", 0.8626, 0.9302, 0.0535], ["S", 0.528, 0.5945, 0.9904], ["S", 0.5278, 0.5949, 0.1144], ["Mo", 0.6957, 0.095, 0.0529], ["S", 0.3602, 0.7597, 0.9909], ["S", 0.3616, 0.7618, 0.1145], ["Mo", 0.8625, 0.4284, 0.0531], ["S", 0.5291, 0.0965, 0.9907], ["S", 0.5275, 0.0952, 0.1144], ["Mo", 0.0298, 0.7621, 0.0532], ["S", 0.697, 0.4299, 0.9912], ["S", 0.6927, 0.428, 0.114], ["Mo", 0.0285, 0.2608, 0.0523], ["S", 0.6975, 0.9298, 0.991], ["S", 0.6948, 0.9286, 0.1156], ["O", 0.8774, 0.092, 0.8814], ["O", 0.3722, 0.9004, 0.7256], ["Mg", 0.4079, 0.1063, 0.7127], ["O", 0.3309, 0.1319, 0.2857], ["O", 0.4711, 0.5936, 0.7093], ["Ca", 0.6931, 0.7215, 0.4941], ["O", 0.9111, 0.7546, 0.5307], ["O", 0.5038, 0.5594, 0.3277], ["O", 0.6237, 0.8619, 0.6551], ["O", 0.8951, 0.6571, 0.3179], ["Ca", 0.0013, 0.832, 0.4263], ["Ca", 0.7754, 0.3579, 0.63], ["Ca", 0.768, 0.9637, 0.3826], ["Mg", 0.7363, 0.1993, 0.723], ["Ca", 0.6973, 0.3643, 0.812], ["Mg", 0.0633, 0.6643, 0.8294], ["O", 0.1768, 0.5285, 0.7399], ["Ca", 0.2792, 0.5112, 0.3049], ["O", 0.5439, 0.526, 0.4394], ["Mg", 0.5026, 0.9469, 0.6566], ["O", 0.4735, 0.7231, 0.474], ["O", 0.6636, 0.8402, 0.7863], ["Ca", 0.6165, 0.37, 0.4544], ["O", 0.348, 0.7857, 0.6117], ["O", 0.0229, 0.9696, 0.8059], ["O", 0.3842, 0.9819, 0.5094], ["Mg", 0.1137, 0.5283, 0.5804], ["Ca", 0.8035, 0.162, 0.504], ["Ca", 0.2819, 0.1771, 0.509], ["O", 0.8649, 0.4442, 0.2165], ["Ca", 0.1244, 0.125, 0.2726], ["Mg", 0.3449, 0.7612, 0.8854], ["Mg", 0.7813, 0.2795, 0.3977], ["O", 0.7226, 0.1498, 0.7988], ["O", 0.8865, 0.4757, 0.4308], ["Mg", 0.2108, 0.4415, 0.8073], ["O", 0.0653, 0.9864, 0.3499], ["O", 0.3822, 0.2124, 0.4306], ["O", 0.6457, 0.3481, 0.3599], ["Mg", 0.1378, 0.9317, 0.8625], ["Ca", 0.5224, 0.5636, 0.8424], ["O", 0.5246, 0.5664, 0.559], ["Mg", 0.0027, 0.3877, 0.2363], ["Ca", 0.138, 0.3228, 0.6964], ["O", 0.0642, 0.1088, 0.5861], ["O", 0.7033, 0.7549, 0.885], ["Mg", 0.2174, 0.1033, 0.6269], ["O", 0.9765, 0.3523, 0.5418], ["O", 0.0278, 0.8859, 0.2351], ["Ca", 0.8868, 0.7209, 0.6207], ["Ca", 0.0843, 0.9204, 0.7268], ["O", 0.3434, 0.6193, 0.844], ["O", 0.9451, 0.2231, 0.4155], ["Ca", 0.8133, 0.0423, 0.6184], ["O", 0.673, 0.5413, 0.7801], ["Mg", 0.9867, 0.4802, 0.7554], ["Mg", 0.0609, 0.13, 0.8531], ["O", 0.0117, 0.6802, 0.7541], ["Ca", 0.0434, 0.6736, 0.251], ["O", 0.5787, 0.1469, 0.6763], ["O", 0.7619, 0.1489, 0.3364], ["Mg", 0.5557, 0.0178, 0.3305], ["O", 0.3972, 0.2139, 0.5863], ["O", 0.2535, 0.8279, 0.2826], ["O", 0.949, 0.4564, 0.8339], ["O", 0.1829, 0.2952, 0.3333], ["Ca", 0.1972, 0.8326, 0.5627], ["Mg", 0.9825, 0.2666, 0.3349], ["Mg", 0.231, 0.9569, 0.3379], ["O", 0.2456, 0.8359, 0.8484], ["Ca", 0.1738, 0.7185, 0.6795], ["O", 0.9638, 0.2028, 0.2525], ["Ca", 0.0933, 0.4422, 0.4543], ["O", 0.1708, 0.5549, 0.2224], ["O", 0.4684, 0.1918, 0.7847], ["O", 0.7833, 0.7852, 0.4092], ["Mg", 0.77, 0.0592, 0.2632], ["O", 0.2189, 0.1226, 0.8851], ["Ca", 0.4193, 0.3085, 0.3472], ["Ca", 0.3981, 0.7092, 0.758], ["O", 0.8067, 0.3975, 0.7244], ["Mg", 0.3118, 0.7752, 0.348], ["O", 0.2644, 0.1676, 0.6996], ["O", 0.8941, 0.1816, 0.6916], ["O", 0.2721, 0.5979, 0.3866], ["O", 0.1415, 0.763, 0.3889], ["O", 0.0453, 0.2574, 0.8005], ["O", 0.3985, 0.973, 0.3754], ["Mg", 0.5813, 0.7432, 0.2908], ["O", 0.7759, 0.9449, 0.5292], ["Mg", 0.7039, 0.9263, 0.8609], ["Mg", 0.4475, 0.0775, 0.4385], ["O", 0.8513, 0.7921, 0.7075], ["Ca", 0.1356, 0.1801, 0.4128], ["Mg", 0.8012, 0.5752, 0.719], ["Ca", 0.6981, 0.58, 0.3659], ["O", 0.9923, 0.5857, 0.6161], ["O", 0.133, 0.8948, 0.6397], ["Mg", 0.411, 0.5194, 0.4948], ["O", 0.6557, 0.0923, 0.5789], ["Ca", 0.2974, 0.7698, 0.4529], ["Ca", 0.4753, 0.4002, 0.7277], ["O", 0.5478, 0.376, 0.8778], ["Ca", 0.725, 0.313, 0.2857], ["Ca", 0.3787, 0.0062, 0.2309], ["O", 0.4478, 0.6759, 0.232], ["O", 0.6868, 0.5075, 0.6512], ["Ca", 0.5321, 0.8762, 0.5432], ["Ca", 0.8719, 0.0502, 0.7624], ["Mg", 0.9164, 0.8404, 0.3054], ["O", 0.5288, 0.8286, 0.3485], ["Ca", 0.8299, 0.7574, 0.8074], ["O", 0.9858, 0.4411, 0.3128], ["Mg", 0.5586, 0.4236, 0.5892], ["O", 0.7762, 0.894, 0.2897], ["O", 0.5333, 0.9262, 0.8859], ["O", 0.5973, 0.0759, 0.2532], ["Ca", 0.9048, 0.5382, 0.519], ["Mg", 0.1195, 0.2988, 0.5613], ["Ca", 0.4284, 0.6246, 0.6263], ["O", 0.6739, 0.3699, 0.5447], ["O", 0.2043, 0.4393, 0.618], ["Mg", 0.4779, 0.6528, 0.398], ["Mg", 0.6599, 0.7589, 0.7106], ["Ca", 0.4801, 0.0058, 0.8054], ["O", 0.9682, 0.7401, 0.875], ["Mg", 0.8947, 0.2563, 0.8428], ["Mg", 0.9876, 0.5799, 0.3649], ["Mg", 0.3708, 0.2431, 0.838], ["O", 0.1471, 0.6374, 0.5135], ["O", 0.6458, 0.1721, 0.453], ["O", 0.0867, 0.0197, 0.4743], ["O", 0.2256, 0.3513, 0.4932], ["Mg", 0.9606, 0.9595, 0.5317], ["Mg", 0.5312, 0.1576, 0.5554], ["O", 0.3486, 0.3831, 0.8009], ["H", 0.2719, 0.6133, 0.2165], ["H", 0.4704, 0.6248, 0.2066], ["H", 0.9634, 0.8766, 0.2073], ["H", 0.8198, 0.432, 0.1828], ["H", 0.551, 0.3597, 0.915], ["H", 0.9275, 0.6842, 0.9062], ["H", 0.7648, 0.763, 0.9135], ["H", 0.5564, 0.9996, 0.9116]]}, "definitions": "The barrier for holes is the channel's valence edge less the insulator's, and that for electrons is the insulator's conduction edge less the channel's. By our own rule, the glass's valence edge passes over one filled level for every 20 anions, which in oxides usually puts it 0.2 to 0.7 eV under the highest, and with nitrogen can put it further. Its conduction edge passes over up to as many empty levels that are spread over fewer than ten atoms.", "run_times": ["r²SCAN and HSE06 on the channel in our DFT code, 2 runs (3 to 12 atoms): 8 to 30 s each on 16 vCPUs (AMD EPYC, Intel Xeon).", "melt, quench and vibrations of the glass with PET-MAD, 6 runs (120 atoms): 2,224 to 3,639 s each on 4 vCPUs (AMD EPYC).", "r²SCAN relaxation of the glass in our DFT code, 6 runs (120 atoms): 100 to 439 s each on 16 vCPUs (AMD EPYC, Intel Xeon).", "levels of the glass in our DFT code, once with HSE06 and twice with dielectric-dependent PBE0, 6 runs (120 atoms): 294 to 620 s each on 16 vCPUs (AMD EPYC).", "melt and quench of the film with PET-MAD, 16 runs (144 atoms): 1,894 to 3,994 s each on 4 vCPUs (AMD EPYC).", "relaxation of the sheet on the film with PET-MAD and D3, 16 runs (180 atoms): 524 to 746 s each on 4 vCPUs (AMD EPYC).", "r²SCAN+rVV10 relaxation of the stack in our DFT code, 16 runs (180 atoms): 77 to 166 s each on 16 vCPUs (AMD EPYC)."]}